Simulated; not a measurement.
{"formula": "YCu2", "space_group": "Imma", "property": "orbital make-up of the electronic states", "method": {"name": "r²SCAN, with Löwdin's projections of the states", "program": "our DFT code", "known_error": "In our tests on 61 crystals, our DFT code and VASP agreed within 0.05 eV on a centre and 1 point on a share nine times in ten, but another choice of orbitals often changes a share by 10 to 60% of itself, and typically moves a centre by 0.1 eV, or by 0.3 for an early metal's d and 0.7 for a metal's p."}, "notes": ["Our DFT code projects the states on free atoms' orbitals, made orthogonal by Löwdin's method, and our own script averages over energy, so counts and shares are approximate.", "A shell's centre is the mean energy of the middle 80% of its filled states, over all its element's atoms, and its marks are the means around their 10% and 90% points. Its count includes its share of the bonds, so a formally empty shell has one too.", "Energies are from the Fermi level, and states are counted down to −12 eV, or −17 for Y 4d. A shell may have gaps between its marks, so its centre is a mean and needn't be a level. Weight in a distant band can pull a mark far out, and the centre too.", "Densities of states are of both spins, and are converged to about 5%, except beside narrow peaks and in dips. Those at the Fermi level are averaged over about 0.1 eV, so beside a steep edge they take in its tail.", "The rest of the states lies in shells that aren't named, such as most elements' outer s, or in no orbital, as between the atoms. Most metals' empty p shells aren't projected on, so their neighbours' counts and shares take in part of that weight.", "The d shell of Y is wide enough to take in part of the neighbours' states, so its weight in the filled states and at the Fermi level can be too high."], "caution": "The crystal's structure or ground state is in some doubt; see the notes after the results.", "structure": {"cell": {"a": 4.294, "b": 6.83, "c": 7.214}, "sites": [["Y", "4e", 0, 0.25, 0.0446], ["Cu", "8h", 0, 0.0539, 0.6651]], "relaxed_in": "r²SCAN", "starting_structure": "a measured one from the Crystallography Open Database"}, "values": {"filled_shells": {"Y 4d": {"electrons_per_atom": 2.3, "centre_eV": -2.35, "lower_mark_eV": -4.8, "upper_mark_eV": -0.2}, "Cu 3d": {"electrons_per_atom": 9.7, "centre_eV": -3.23, "lower_mark_eV": -4.0, "upper_mark_eV": -2.3}}, "states_at_the_fermi_level_per_eV_per_atom": 0.61, "mean_states_per_eV_per_atom_in_ranges_from_the_fermi_level": {"−1.5 to 0 eV": 0.44, "−0.3 to 0 eV": 0.61, "0 to 0.3 eV": 0.64, "0 to 1.5 eV": 0.74}, "shares_at_the_fermi_level_percent": {"Y 4d": 57, "Cu 3d": 8, "the rest": 35}, "states_at_the_fermi_level_per_eV_per_atom_of_its_element": {"Y 4d": 1.04, "Cu 3d": 0.074}}, "ground_state": {"method": "r²SCAN", "program": "our DFT code", "energy_above_hull_meV_per_atom": 0, "magnetic_order": "none"}, "notes_on_the_results": {"notes": ["Within 1.5 eV of the Fermi level the density of states, per eV and atom and averaged over about 0.1 eV, is highest (0.86) at +0.70 eV. Within 1.5 eV of the Fermi level it is lowest (0.30) at −0.85 eV.", "The remaining notes are on the crystal's structure and ground state.", "Learned potentials relaxed some other structures of this formula and put them higher, and DFT didn't calculate them, so one may still be lower."]}, "run_times": {"this_property": ["Our DFT code, r²SCAN single point with density of states (6 atoms, 10×10×10 k-mesh, 18×18×18 k-mesh for the density of states): 14 s on 16 vCPUs (AMD EPYC)."]}}